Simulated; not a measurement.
{"material": "amorphous Sc₀.₇Tb₀.₃O₁.₅ on SiGe", "family": "amorphous insulators on silicon, germanium and other cubic channels", "design": {"channel": "SiGe", "host": "Sc", "guest": "Tb", "share": 0.3, "nitrogen": 0}, "what": "one periodic stack of amorphous Sc₀.₇Tb₀.₃O₁.₅ and SiGe(001), with two interfaces", "formula": "Sc35Tb15Ge44O91Si44", "method": "A stack is periodic, with two abrupt interfaces on SiGe(001), and has no native oxide, interlayer, hydrogen or fixed charge. The insulator has just enough extra anions to take the electrons of the faces' cut bonds. The channel is an unstrained, ordered cell of eight atoms, and not a random alloy. The insulator was melted and quenched between the faces by the learned potential PET-MAD, with every mass set to 25 u, under restraints that keep the channel whole, its back bonds free of anions, the anions apart and the film unpolarised. Then r²SCAN relaxed it for up to about eight steps at one k-point, with the channel's inner planes held, and lined up the two sides by the potentials at their atoms. The insulator's edges are medians over 6 cells of the glass alone, which PET-MAD quenched and r²SCAN relaxed. They are from PBE0 with 1/ε∞ of exact exchange, in one snapshot of PET-MAD's zero-point and 300 K vibrations. The channel's edges are HSE06's at r²SCAN's lattice, with the valence edge raised as spin–orbit coupling raises r²SCAN's. The code is our DFT code, but for the channel's lattice and spin–orbit shift and the glass's ε∞, which are VASP's.", "check_against_measurements": {"summary": "This method failed its check, against internal photoemission from one group on 12 channels and photoemission from seven groups on silicon. Between channels, a change in the insulator's conduction edge over the channel's valence edge was 0.68 eV off (root mean square), where 0.5 was allowed and predicting no change gives 0.70. A change of insulator was 0.69 eV off for electrons, against 0.64, and 0.87 for holes, against 0.92. Without silica, both were about twice as far off as predicting no change. Against internal photoemission, the conduction edges of insulators other than silica lay 0.5 eV too low on silicon, on average, and 0.5 eV too high on germanium. Barriers for holes were 0.7 eV too high on average, and Al₂O₃'s and HfO₂'s on silicon 0.9 to 2.3 eV too high. Nine of the alloy channels weren't compared, SiGe among them. The channel's gap, which the barrier for electrons subtracts, is unchecked, as are the density, the permittivity and the bonds.", "properties": {}}, "known_limit": "Where our DFT code holds a lanthanide's 4f shell in the core, it uses pslibrary's PAW files with an added f projector. That projector was set by agreement with VASP, so a repeat in VASP isn't wholly independent.", "caveats": ["The potential feels no long-range field, and it sets where the ions near the interface end up, and so the interface's dipole. Melting eight pairs again in r²SCAN moved their mean barriers by up to 0.7 eV, and the standard errors leave that out.", "A stack has a gap if r²SCAN gives it over 0.3 eV at its one k-point. The others are averaged in, and the mean is unsound if they are the majority.", "The learned potential treated Tb as Y. DFT has Tb with its 4f shell in the core, so the edges leave out any 4f levels.", "By our own rule, a cell is partly crystallised if its cations' strongest Bragg peak is over half a perfect crystal's. Glassy ones have 0.15 to 0.4 of it, and some lie between.", "The hybrid's gaps of these glasses can miss those of real films by about 2 eV either way. Silica's is 9.9 eV against a measured 8.9 (Afanas'ev and Stesmans, 2000)."], "this_stack": {"electron_barrier_ev": 2.773, "hole_barrier_ev": 2.08, "r2scan_gap_at_one_k_point_ev": 0.369}, "mean_of_all_stacks": {"electron_barrier_ev": 2.136, "hole_barrier_ev": 2.717, "percent_with_a_gap": 80.0}, "partly_crystallised": false, "strongest_bragg_peak_of_the_cations": 0.268, "mean_atom_of_the_channel_faces": {"bonds_to_insulator_anions": 1.938, "bonds_to_insulator_cations": 0.0, "bonds_along_the_face": 0.0, "share_with_under_four_bonds": 0.062}, "largest_force_left_ev_angstrom": 0.057, "quench_ps": 14.1, "structure_from_learned_potential": {"lattice_angstrom": [[11.106, 0.0, 0.0], [0.0, 11.106, 0.0], [0.0, 0.0, 32.291]], "sites_fractional": [["Si", 0.0227, 0.0186, 0.4326], ["Ge", 0.2375, 0.2309, 0.4355], ["Si", 0.0292, 0.522, 0.4317], ["Ge", 0.2421, 0.7431, 0.4357], ["Si", 0.5183, 0.0282, 0.4359], ["Ge", 0.7407, 0.2302, 0.4283], ["Si", 0.5198, 0.5219, 0.4251], ["Ge", 0.74, 0.7378, 0.4264], ["Si", 0.1249, 0.3743, 0.3898], ["Ge", 0.3818, 0.1258, 0.3892], ["Si", 0.1223, 0.8743, 0.3892], ["Ge", 0.3748, 0.6313, 0.3865], ["Si", 0.6221, 0.3733, 0.3867], ["Ge", 0.8871, 0.1218, 0.3862], ["Si", 0.6135, 0.882, 0.3896], ["Ge", 0.8902, 0.6248, 0.3867], ["Si", 0.0055, 0.2525, 0.3445], ["Ge", 0.2486, 0.0006, 0.3462], ["Si", 0.0054, 0.7539, 0.3439], ["Ge", 0.2481, 0.4983, 0.3451], ["Si", 0.5015, 0.2492, 0.3442], ["Ge", 0.7471, 0.9998, 0.3454], ["Si", 0.5032, 0.7526, 0.3444], ["Ge", 0.751, 0.501, 0.3451], ["Si", 0.1223, 0.125, 0.3009], ["Ge", 0.3778, 0.375, 0.3009], ["Si", 0.1223, 0.625, 0.3009], ["Ge", 0.3778, 0.875, 0.3009], ["Si", 0.6223, 0.125, 0.3009], ["Ge", 0.8778, 0.375, 0.3009], ["Si", 0.6223, 0.625, 0.3009], ["Ge", 0.8778, 0.875, 0.3009], ["Si", 0.0027, 0.0, 0.258], ["Ge", 0.2472, 0.25, 0.258], ["Si", 0.0027, 0.5, 0.258], ["Ge", 0.2472, 0.75, 0.258], ["Si", 0.5027, 0.0, 0.258], ["Ge", 0.7472, 0.25, 0.258], ["Si", 0.5027, 0.5, 0.258], ["Ge", 0.7472, 0.75, 0.258], ["Si", 0.1223, 0.375, 0.215], ["Ge", 0.3778, 0.125, 0.215], ["Si", 0.1223, 0.875, 0.215], ["Ge", 0.3778, 0.625, 0.215], ["Si", 0.6223, 0.375, 0.215], ["Ge", 0.8778, 0.125, 0.215], ["Si", 0.6223, 0.875, 0.215], ["Ge", 0.8778, 0.625, 0.215], ["Si", 0.0027, 0.25, 0.172], ["Ge", 0.2472, 0.0, 0.172], ["Si", 0.0027, 0.75, 0.172], ["Ge", 0.2472, 0.5, 0.172], ["Si", 0.5027, 0.25, 0.172], ["Ge", 0.7472, 0.0, 0.172], ["Si", 0.5027, 0.75, 0.172], ["Ge", 0.7472, 0.5, 0.172], ["Si", 0.1223, 0.125, 0.129], ["Ge", 0.3778, 0.375, 0.129], ["Si", 0.1223, 0.625, 0.129], ["Ge", 0.3778, 0.875, 0.129], ["Si", 0.6223, 0.125, 0.129], ["Ge", 0.8778, 0.375, 0.129], ["Si", 0.6223, 0.625, 0.129], ["Ge", 0.8778, 0.875, 0.129], ["Si", 0.0067, 0.9995, 0.0852], ["Ge", 0.2457, 0.2466, 0.0848], ["Si", 0.0052, 0.5026, 0.0842], ["Ge", 0.2463, 0.7466, 0.0847], ["Si", 0.5048, 0.0001, 0.0857], ["Ge", 0.7486, 0.2456, 0.0853], ["Si", 0.5055, 0.5002, 0.0861], ["Ge", 0.7539, 0.7418, 0.0844], ["Si", 0.1191, 0.371, 0.0415], ["Ge", 0.3805, 0.1233, 0.0419], ["Si", 0.1219, 0.8721, 0.0408], ["Ge", 0.3819, 0.6226, 0.0428], ["Si", 0.6258, 0.3758, 0.0433], ["Ge", 0.888, 0.1285, 0.0423], ["Si", 0.6244, 0.8694, 0.0447], ["Ge", 0.891, 0.6278, 0.0369], ["Si", 0.9835, 0.2691, 0.9958], ["Ge", 0.2693, 0.9767, 0.9979], ["Si", 0.9901, 0.7782, 0.9911], ["Ge", 0.2645, 0.4821, 0.0002], ["Si", 0.4847, 0.271, 0.0023], ["Ge", 0.7708, 0.9791, 0.0044], ["Si", 0.4906, 0.7626, 0.0015], ["Ge", 0.7728, 0.4771, 0.9988], ["Sc", 0.9885, 0.5241, 0.7742], ["O", 0.859, 0.4178, 0.8009], ["O", 0.2214, 0.5327, 0.9516], ["O", 0.5501, 0.822, 0.6394], ["Tb", 0.9664, 0.0534, 0.7053], ["Sc", 0.1205, 0.4755, 0.6048], ["O", 0.9877, 0.003, 0.896], ["O", 0.9147, 0.4373, 0.6446], ["Sc", 0.3926, 0.7469, 0.6803], ["O", 0.4999, 0.9385, 0.8037], ["Sc", 0.5308, 0.4953, 0.6823], ["O", 0.3109, 0.0699, 0.6706], ["Sc", 0.5949, 0.3264, 0.8507], ["O", 0.1097, 0.6407, 0.6271], ["O", 0.8983, 0.8646, 0.7138], ["O", 0.3078, 0.2942, 0.8162], ["O", 0.7179, 0.5097, 0.8577], ["O", 0.1248, 0.925, 0.6944], ["O", 0.2933, 0.2661, 0.4852], ["O", 0.8003, 0.2506, 0.479], ["Sc", 0.8254, 0.8171, 0.5348], ["Tb", 0.3811, 0.0843, 0.8356], ["Sc", 0.8231, 0.5306, 0.6897], ["Sc", 0.1353, 0.8933, 0.9059], ["O", 0.0234, 0.0824, 0.6371], ["O", 0.8497, 0.6865, 0.6593], ["O", 0.0407, 0.2078, 0.9565], ["O", 0.3716, 0.4144, 0.7248], ["O", 0.5342, 0.041, 0.577], ["O", 0.9462, 0.2114, 0.5443], ["O", 0.2199, 0.0051, 0.9475], ["O", 0.264, 0.7642, 0.8983], ["O", 0.4091, 0.8765, 0.7244], ["O", 0.1504, 0.2282, 0.7165], ["O", 0.4096, 0.6058, 0.6376], ["Sc", 0.2673, 0.9773, 0.7312], ["O", 0.3875, 0.8609, 0.9834], ["O", 0.4874, 0.9543, 0.8942], ["Sc", 0.5114, 0.7729, 0.7628], ["O", 0.4835, 0.4877, 0.4719], ["Tb", 0.3667, 0.4301, 0.5235], ["O", 0.5156, 0.1899, 0.7214], ["O", 0.5385, 0.4409, 0.8023], ["O", 0.0094, 0.5211, 0.7123], ["O", 0.7179, 0.02, 0.8729], ["O", 0.9604, 0.4636, 0.4697], ["Sc", 0.4338, 0.5605, 0.8425], ["O", 0.7257, 0.5212, 0.9504], ["O", 0.7325, 0.0276, 0.6598], ["O", 0.8301, 0.6134, 0.7533], ["O", 0.4903, 0.4442, 0.8883], ["Sc", 0.4425, 0.2976, 0.7708], ["O", 0.1294, 0.4086, 0.7813], ["O", 0.7202, 0.0209, 0.9545], ["O", 0.7369, 0.2329, 0.6107], ["O", 0.2484, 0.523, 0.5657], ["O", 0.4572, 0.2876, 0.5536], ["Sc", 0.0421, 0.353, 0.6911], ["O", 0.4182, 0.7661, 0.57], ["O", 0.4494, 0.0052, 0.4781], ["O", 0.7612, 0.7505, 0.4803], ["O", 0.3705, 0.6576, 0.7901], ["Sc", 0.6945, 0.0599, 0.6003], ["O", 0.8802, 0.8735, 0.979], ["O", 0.9447, 0.9784, 0.4726], ["O", 0.1127, 0.652, 0.7778], ["Tb", 0.8348, 0.1344, 0.8145], ["O", 0.0214, 0.1018, 0.7788], ["Tb", 0.7178, 0.8408, 0.6777], ["Sc", 0.5961, 0.0897, 0.9136], ["Sc", 0.1619, 0.2228, 0.7768], ["O", 0.2826, 0.8317, 0.6354], ["Sc", 0.7062, 0.5291, 0.7928], ["O", 0.6519, 0.7092, 0.8013], ["O", 0.5049, 0.3369, 0.6502], ["O", 0.7479, 0.1221, 0.7527], ["Sc", 0.2623, 0.552, 0.7508], ["Tb", 0.3926, 0.1142, 0.5333], ["O", 0.4852, 0.2018, 0.8816], ["Sc", 0.8766, 0.4017, 0.862], ["Tb", 0.6967, 0.2312, 0.692], ["O", 0.5078, 0.7004, 0.8748], ["O", 0.0773, 0.7991, 0.854], ["O", 0.1353, 0.616, 0.4424], ["O", 0.5289, 0.6593, 0.7135], ["Tb", 0.6, 0.3736, 0.5915], ["O", 0.7545, 0.4583, 0.5424], ["O", 0.2843, 0.0252, 0.5802], ["Tb", 0.6217, 0.8562, 0.8502], ["Sc", 0.5533, 0.6684, 0.6006], ["Sc", 0.8998, 0.3761, 0.5188], ["O", 0.7566, 0.2617, 0.8625], ["O", 0.1561, 0.336, 0.642], ["Sc", 0.0623, 0.9614, 0.8216], ["Sc", 0.4228, 0.9165, 0.6027], ["Sc", 0.4216, 0.8037, 0.9187], ["O", 0.9462, 0.7289, 0.5597], ["O", 0.6554, 0.8815, 0.7405], ["Sc", 0.0998, 0.1626, 0.9001], ["O", 0.539, 0.7088, 0.958], ["O", 0.7473, 0.773, 0.8965], ["Sc", 0.658, 0.6164, 0.9064], ["Sc", 0.1849, 0.9997, 0.6354], ["O", 0.5288, 0.2147, 0.9589], ["O", 0.8743, 0.9369, 0.8152], ["Tb", 0.3351, 0.2579, 0.6774], ["O", 0.0297, 0.5001, 0.8757], ["O", 0.2343, 0.2902, 0.8984], ["O", 0.5174, 0.532, 0.5562], ["O", 0.0219, 0.258, 0.853], ["Sc", 0.1689, 0.3897, 0.849], ["O", 0.3803, 0.3676, 0.984], ["O", 0.2456, 0.6639, 0.7055], ["O", 0.6823, 0.4269, 0.7126], ["O", 0.6347, 0.6119, 0.4357], ["O", 0.1245, 0.1164, 0.4466], ["Sc", 0.831, 0.928, 0.9112], ["Sc", 0.2822, 0.6778, 0.5986], ["O", 0.9857, 0.4357, 0.5688], ["Tb", 0.86, 0.5911, 0.5954], ["O", 0.8782, 0.3629, 0.983], ["Sc", 0.5774, 0.0552, 0.7586], ["Sc", 0.8637, 0.1001, 0.5101], ["O", 0.1961, 0.0363, 0.8612], ["Sc", 0.3975, 0.3207, 0.9185], ["O", 0.5513, 0.1879, 0.8051], ["O", 0.6568, 0.5382, 0.6335], ["O", 0.7023, 0.7083, 0.5632], ["Tb", 0.8174, 0.8067, 0.7709], ["Tb", 0.6463, 0.5882, 0.5102], ["Tb", 0.0607, 0.727, 0.6869], ["Sc", 0.2115, 0.7393, 0.8179], ["O", 0.2562, 0.555, 0.8556], ["O", 0.9004, 0.2401, 0.6892], ["O", 0.7929, 0.9929, 0.5526], ["O", 0.6371, 0.1121, 0.4432], ["O", 0.3179, 0.1189, 0.768], ["O", 0.1974, 0.895, 0.7866], ["Sc", 0.1427, 0.6159, 0.9052], ["O", 0.0545, 0.7512, 0.9468], ["Tb", 0.9394, 0.2479, 0.6126]]}, "structure_after_r2scan": {"lattice_angstrom": [[11.106, 0.0, 0.0], [0.0, 11.106, 0.0], [0.0, 0.0, 32.291]], "sites_fractional": [["Si", 0.0193, 0.0141, 0.4321], ["Ge", 0.2297, 0.2301, 0.4342], ["Si", 0.0208, 0.5171, 0.4327], ["Ge", 0.2343, 0.7359, 0.4467], ["Si", 0.5098, 0.0259, 0.4354], ["Ge", 0.7328, 0.2269, 0.4288], ["Si", 0.5105, 0.5207, 0.4238], ["Ge", 0.7335, 0.734, 0.4263], ["Si", 0.1205, 0.3743, 0.3889], ["Ge", 0.3756, 0.1252, 0.3879], ["Si", 0.1266, 0.8665, 0.3906], ["Ge", 0.3626, 0.6381, 0.3875], ["Si", 0.6186, 0.3722, 0.386], ["Ge", 0.8818, 0.1201, 0.3857], ["Si", 0.6099, 0.8797, 0.3895], ["Ge", 0.8858, 0.6244, 0.3866], ["Si", 0.003, 0.2505, 0.3447], ["Ge", 0.2445, 0.9966, 0.3463], ["Si", 0.0053, 0.7535, 0.3448], ["Ge", 0.247, 0.4986, 0.3455], ["Si", 0.4992, 0.2472, 0.3441], ["Ge", 0.7439, 0.9967, 0.3455], ["Si", 0.499, 0.7494, 0.345], ["Ge", 0.7494, 0.499, 0.3451], ["Si", 0.1223, 0.125, 0.3009], ["Ge", 0.3778, 0.375, 0.3009], ["Si", 0.1223, 0.625, 0.3009], ["Ge", 0.3778, 0.875, 0.3009], ["Si", 0.6223, 0.125, 0.3009], ["Ge", 0.8778, 0.375, 0.3009], ["Si", 0.6223, 0.625, 0.3009], ["Ge", 0.8778, 0.875, 0.3009], ["Si", 0.0027, 0.0, 0.258], ["Ge", 0.2472, 0.25, 0.258], ["Si", 0.0027, 0.5, 0.258], ["Ge", 0.2472, 0.75, 0.258], ["Si", 0.5027, 0.0, 0.258], ["Ge", 0.7472, 0.25, 0.258], ["Si", 0.5027, 0.5, 0.258], ["Ge", 0.7472, 0.75, 0.258], ["Si", 0.1223, 0.375, 0.215], ["Ge", 0.3778, 0.125, 0.215], ["Si", 0.1223, 0.875, 0.215], ["Ge", 0.3778, 0.625, 0.215], ["Si", 0.6223, 0.375, 0.215], ["Ge", 0.8778, 0.125, 0.215], ["Si", 0.6223, 0.875, 0.215], ["Ge", 0.8778, 0.625, 0.215], ["Si", 0.0027, 0.25, 0.172], ["Ge", 0.2472, 0.0, 0.172], ["Si", 0.0027, 0.75, 0.172], ["Ge", 0.2472, 0.5, 0.172], ["Si", 0.5027, 0.25, 0.172], ["Ge", 0.7472, 0.0, 0.172], ["Si", 0.5027, 0.75, 0.172], ["Ge", 0.7472, 0.5, 0.172], ["Si", 0.1223, 0.125, 0.129], ["Ge", 0.3778, 0.375, 0.129], ["Si", 0.1223, 0.625, 0.129], ["Ge", 0.3778, 0.875, 0.129], ["Si", 0.6223, 0.125, 0.129], ["Ge", 0.8778, 0.375, 0.129], ["Si", 0.6223, 0.625, 0.129], ["Ge", 0.8778, 0.875, 0.129], ["Si", 0.0044, 0.0008, 0.0858], ["Ge", 0.2458, 0.2481, 0.0855], ["Si", 0.0041, 0.5036, 0.0847], ["Ge", 0.2453, 0.7476, 0.0853], ["Si", 0.5033, 0.0018, 0.0863], ["Ge", 0.7462, 0.2478, 0.0862], ["Si", 0.5025, 0.5024, 0.0863], ["Ge", 0.7533, 0.7438, 0.0851], ["Si", 0.119, 0.3725, 0.0423], ["Ge", 0.3812, 0.1271, 0.0424], ["Si", 0.1214, 0.8744, 0.0417], ["Ge", 0.3778, 0.624, 0.0422], ["Si", 0.6236, 0.3782, 0.0441], ["Ge", 0.8831, 0.1295, 0.0434], ["Si", 0.6239, 0.8722, 0.0455], ["Ge", 0.8884, 0.6296, 0.0375], ["Si", 0.9805, 0.2701, 0.9987], ["Ge", 0.2692, 0.9809, 0.0004], ["Si", 0.9865, 0.7826, 0.9932], ["Ge", 0.2575, 0.485, 0.9995], ["Si", 0.4838, 0.2756, 0.0026], ["Ge", 0.7653, 0.9844, 0.0046], ["Si", 0.4884, 0.7674, 0.0035], ["Ge", 0.7698, 0.4784, 0.0003], ["Sc", 0.9805, 0.5132, 0.7797], ["O", 0.8466, 0.4059, 0.8061], ["O", 0.209, 0.5304, 0.9511], ["O", 0.5343, 0.8202, 0.6357], ["Tb", 0.9557, 0.0553, 0.7082], ["Sc", 0.1021, 0.4702, 0.6089], ["O", 0.9884, 0.9982, 0.8958], ["O", 0.9194, 0.4334, 0.646], ["Sc", 0.3823, 0.7456, 0.6793], ["O", 0.4965, 0.9388, 0.8034], ["Sc", 0.5343, 0.5032, 0.6772], ["O", 0.3007, 0.0701, 0.6731], ["Sc", 0.587, 0.3332, 0.8525], ["O", 0.0981, 0.6369, 0.6303], ["O", 0.8885, 0.861, 0.7122], ["O", 0.3044, 0.2926, 0.82], ["O", 0.7104, 0.5106, 0.8606], ["O", 0.1163, 0.9238, 0.6961], ["O", 0.28, 0.2652, 0.4841], ["O", 0.7904, 0.2438, 0.4795], ["Sc", 0.8127, 0.8092, 0.5355], ["Tb", 0.3815, 0.0845, 0.8385], ["Sc", 0.8299, 0.5222, 0.6952], ["Sc", 0.1425, 0.8969, 0.9094], ["O", 0.0133, 0.0837, 0.6393], ["O", 0.8333, 0.6723, 0.6624], ["O", 0.0356, 0.2037, 0.96], ["O", 0.3497, 0.402, 0.7287], ["O", 0.5155, 0.0407, 0.5749], ["O", 0.9335, 0.2037, 0.5442], ["O", 0.2186, 0.0146, 0.9507], ["O", 0.2678, 0.7679, 0.9096], ["O", 0.3941, 0.8709, 0.7248], ["O", 0.1216, 0.2037, 0.7203], ["O", 0.3979, 0.6038, 0.6366], ["Sc", 0.2596, 0.982, 0.7317], ["O", 0.39, 0.8698, 0.9861], ["O", 0.4956, 0.9662, 0.8935], ["Sc", 0.5028, 0.7739, 0.7621], ["O", 0.4718, 0.4821, 0.4698], ["Tb", 0.3448, 0.434, 0.5225], ["O", 0.5115, 0.1896, 0.7234], ["O", 0.5317, 0.4446, 0.8034], ["O", 0.0064, 0.4989, 0.7181], ["O", 0.7281, 0.0189, 0.8722], ["O", 0.9472, 0.457, 0.4693], ["Sc", 0.4266, 0.5672, 0.8434], ["O", 0.7232, 0.5207, 0.9516], ["O", 0.7105, 0.0217, 0.6582], ["O", 0.8276, 0.6049, 0.7573], ["O", 0.4819, 0.4517, 0.8895], ["Sc", 0.4349, 0.2946, 0.7731], ["O", 0.1239, 0.4034, 0.7869], ["O", 0.7211, 0.0259, 0.954], ["O", 0.7195, 0.2264, 0.6096], ["O", 0.2275, 0.5189, 0.5678], ["O", 0.4296, 0.2887, 0.5539], ["Sc", 0.0341, 0.3381, 0.6918], ["O", 0.3934, 0.7621, 0.5677], ["O", 0.4379, 0.004, 0.477], ["O", 0.7573, 0.7426, 0.4798], ["O", 0.3612, 0.655, 0.7891], ["Sc", 0.676, 0.0516, 0.5989], ["O", 0.8762, 0.8776, 0.9819], ["O", 0.9411, 0.9757, 0.4721], ["O", 0.0981, 0.6503, 0.7757], ["Tb", 0.8286, 0.1322, 0.8189], ["O", 0.0152, 0.1062, 0.7899], ["Tb", 0.7, 0.8322, 0.6772], ["Sc", 0.6155, 0.1121, 0.9102], ["Sc", 0.1568, 0.2195, 0.7801], ["O", 0.2694, 0.8309, 0.6359], ["Sc", 0.6993, 0.5299, 0.7972], ["O", 0.643, 0.7077, 0.8014], ["O", 0.5035, 0.3335, 0.6512], ["O", 0.7517, 0.1122, 0.7555], ["Sc", 0.249, 0.5436, 0.7506], ["Tb", 0.3717, 0.1133, 0.5329], ["O", 0.4802, 0.2096, 0.8831], ["Sc", 0.8698, 0.3981, 0.8676], ["Tb", 0.679, 0.2305, 0.6869], ["O", 0.5038, 0.7067, 0.8759], ["O", 0.0901, 0.7889, 0.859], ["O", 0.1265, 0.6079, 0.4467], ["O", 0.5296, 0.6657, 0.71], ["Tb", 0.5825, 0.3677, 0.5881], ["O", 0.7393, 0.4477, 0.5421], ["O", 0.2672, 0.0264, 0.5814], ["Tb", 0.6224, 0.8588, 0.8501], ["Sc", 0.5325, 0.6674, 0.5959], ["Sc", 0.8894, 0.3693, 0.5195], ["O", 0.7373, 0.2574, 0.8736], ["O", 0.1603, 0.3373, 0.6465], ["Sc", 0.055, 0.9586, 0.8268], ["Sc", 0.4048, 0.9119, 0.6002], ["Sc", 0.4284, 0.8171, 0.9203], ["O", 0.9273, 0.7196, 0.563], ["O", 0.6466, 0.8802, 0.7403], ["Sc", 0.0981, 0.1632, 0.9036], ["O", 0.5389, 0.7152, 0.9601], ["O", 0.7429, 0.7729, 0.899], ["Sc", 0.6499, 0.6192, 0.9089], ["Sc", 0.174, 0.0005, 0.6377], ["O", 0.5319, 0.2226, 0.9595], ["O", 0.8721, 0.9256, 0.8166], ["Tb", 0.3322, 0.2594, 0.6783], ["O", 0.0198, 0.5074, 0.8739], ["O", 0.2284, 0.2927, 0.9014], ["O", 0.4996, 0.5294, 0.5526], ["O", 0.0097, 0.2642, 0.8611], ["Sc", 0.1621, 0.3922, 0.8524], ["O", 0.3768, 0.3702, 0.9854], ["O", 0.2398, 0.6571, 0.7058], ["O", 0.6786, 0.4277, 0.7076], ["O", 0.6249, 0.6109, 0.4342], ["O", 0.1199, 0.1138, 0.4449], ["Sc", 0.832, 0.9241, 0.9128], ["Sc", 0.2612, 0.6738, 0.5993], ["O", 0.97, 0.4266, 0.5703], ["Tb", 0.8389, 0.5801, 0.5976], ["O", 0.8765, 0.3646, 0.9855], ["Sc", 0.5798, 0.0575, 0.7601], ["Sc", 0.8533, 0.0918, 0.5099], ["O", 0.1968, 0.0352, 0.8649], ["Sc", 0.3928, 0.3249, 0.9198], ["O", 0.5528, 0.1899, 0.8071], ["O", 0.6391, 0.5352, 0.6265], ["O", 0.6844, 0.7033, 0.5607], ["Tb", 0.8112, 0.8035, 0.7698], ["Tb", 0.6365, 0.5801, 0.5082], ["Tb", 0.0557, 0.7283, 0.69], ["Sc", 0.2027, 0.7376, 0.8135], ["O", 0.2488, 0.5625, 0.8565], ["O", 0.8825, 0.2353, 0.6874], ["O", 0.7798, 0.9857, 0.552], ["O", 0.6279, 0.1104, 0.4426], ["O", 0.3144, 0.122, 0.7697], ["O", 0.1837, 0.8978, 0.7873], ["Sc", 0.1355, 0.6273, 0.9038], ["O", 0.0458, 0.7564, 0.9484], ["Tb", 0.921, 0.2418, 0.6128]]}, "definitions": "The barrier for holes is the channel's valence edge less the insulator's, and that for electrons is the insulator's conduction edge less the channel's. By our own rule, the glass's valence edge passes over one filled level for every 20 anions, which in oxides usually puts it 0.2 to 0.7 eV under the highest, and with nitrogen can put it further. Its conduction edge passes over up to as many empty levels that are spread over fewer than ten atoms.", "run_times": ["r²SCAN and HSE06 on the channel's crystal in our DFT code (8 atoms): 40 s on 16 vCPUs (AMD EPYC).", "melt, quench and vibrations of the glass with PET-MAD, 6 runs (100 atoms): 2,070 to 2,131 s each on 4 vCPUs (Intel Xeon).", "r²SCAN relaxation of the glass in our DFT code, 6 runs (100 atoms): 109 to 478 s each on 16 vCPUs (AMD EPYC).", "levels of the glass in our DFT code, once with HSE06 and twice with dielectric-dependent PBE0, 6 runs (100 atoms): 231 to 417 s each on 16 vCPUs (AMD EPYC, Intel Xeon).", "melt and quench of the insulator on the channel with PET-MAD, 10 runs (229 atoms): 654 to 1,283 s each on 16 vCPUs (AMD EPYC, Intel Xeon).", "r²SCAN relaxation of the stack in our DFT code, 10 runs (229 atoms): 220 to 817 s each on 16 vCPUs (AMD EPYC, Intel Xeon)."]}